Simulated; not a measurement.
{"formula": "YMgO(BO3)", "space_group": "Pnma", "property": "large polarons", "method": {"name": "r²SCAN, by Fröhlich's model and Feynman's solution of it, from the band masses, the Born charges and the vibrations at Γ", "program": "dft", "known_error": "In our tests on six simple semiconductors and halides, the electrons' coupling lay within 20% of the value that follows from measurements in five (listed by Devreese, arXiv:cond-mat/0004497) and was half of it in CuCl (whose measured phonon we took from memory), and holes, edges of d or f bands and compounds of Pb, Bi or Po weren't tested."}, "notes": ["Masses are in electron masses, at the polar phonons' energy from each band edge, and α is the Fröhlich coupling. The model leaves out short-range forces, which can trap a carrier whatever its α.", "The remaining notes are on the crystal's structure and ground state.", "The gap in r²SCAN is typically 20 to 30% too narrow, by our tests."], "caution": "Some of these results are doubtful; see the notes after them.", "values": {"electron_frohlich_coupling": 3.49, "electron_polaron_binding_meV": 193, "electron_polaron_mass_m_e": 1.4, "hole_frohlich_coupling": 7.05, "hole_polaron_binding_meV": null, "hole_polaron_mass_m_e": null, "mean_longitudinal_polar_phonon_meV": 52}, "structure": {"cell": {"a": 9.782, "b": 3.459, "c": 9.491}, "sites": [["Mg", "4c", 0.0884, 0.25, 0.1953], ["Y", "4c", 0.1203, 0.25, 0.5925], ["B", "4c", 0.1764, 0.25, 0.8821], ["O", "4c", 0.0104, 0.25, 0.386], ["O", "4c", 0.0404, 0.25, 0.8436], ["O", "4c", 0.2169, 0.25, 0.0224], ["O", "4c", 0.2732, 0.25, 0.7745]], "relaxed_in": "r²SCAN", "starting_structure": "a guess, made by putting other elements into a known structure and scaling its cell"}, "ground_state": {"method": "r²SCAN", "program": "dft", "energy_above_hull_meV_per_atom": 60, "magnetic_order": "none"}, "notes_on_the_results": {"notes": ["ε∞ is 3.08 and ε₀ is 20.6, and 1/ε∞ − 1/ε₀, as a mean over directions, is 0.262. The longitudinal polar modes that screen most lie between 13 and 156 meV. One mean stands for them only roughly.", "Electrons, at Γ: the conductivity mass is 0.57, and α uses ⟨√m⟩² = 0.59. Summed over the polar modes, α is 3.49, and with a mean phonon of 53 meV the length √(ħ/2mω) is 11.0 Å. The polaron is bound by 193 meV, and its mass is 1.4. With the band's anisotropy, the coupling is taken to add to the polaron's mass as α = 3.85 would in a round band.", "Holes, at Γ: the conductivity mass is 2.0, and α uses ⟨√m⟩² = 2.2. Summed over the polar modes, α is 7.05, and with a mean phonon of 51 meV the length √(ħ/2mω) is 5.8 Å. The polaron is bound by 416 meV, and its mass is 45. By direction and band, the masses run from about 1.5 to 5.3 or more, so one mass stands for them only roughly. The polaron's binding and mass count as no value, since so strongly coupled a carrier may well trap itself and hop, which a large polaron's model doesn't describe."]}, "run_times": {"this_property": ["r²SCAN DFPT Γ-point phonons, permittivity and Born charges with their ground state (28 atoms, 32 k-points, further k-points of its own for the field's response): 91 s on 16 vCPUs (Intel Xeon).", "r²SCAN single point with band energies (28 atoms, 32 k-points, bands at 56 k-points): 21 s on 16 vCPUs (Intel Xeon).", "Together these used 30 vCPU-minutes."]}}